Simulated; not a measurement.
{"step": "Ru(chd)* → Ru* + chd*", "covered_by": "C6H6*, 3 in the cell, or 1.9 a nm²", "abbreviations": {"chd": "1,3-cyclohexadiene, C6H8", "C6H6": "benzene, C6H6"}, "face": "Ru(0001)", "about": "Part of a network of reactions for the thermal atomic layer deposition of Ru on itself. The slab was cut from the crystal at rev-vdW-DF2's lattice (a = 2.711, c = 4.276 Å), and is 6.4 Å thick, with its lowest 50% of atoms held. In rev-vdW-DF2's tests of this slab with Cl, CO and an adatom, a finer k-mesh than the energies' moved an energy of adsorption by up to 0.01 eV (0.5%), a wider cell (where the site was the same) by 0.01 eV (0.6%), and more held layers by 0.07 eV (3.3%), where the percentages are of those energies' mean size.", "method": "Plane-wave PAW DFT in our DFT code. rev-vdW-DF2 made the structures and vibrations, from starts that learned potentials proposed, and r²SCAN+rVV10, optB88-vdW and RPBE are single points on those structures. optB88-vdW is close kin to rev-vdW-DF2, so their agreement shows little. RPBE has no dispersion, so it binds large fragments too weakly, to the slab and to each other. A star marks what is adsorbed. Energies are electronic, with no zero-point energy unless they say so. PET-MAD ran with D3 dispersion. The slab is Ru100, with its lowest 50 atoms held, in a cell of 1.59 nm² by 25 Å, with a dipole correction. Its k-mesh is 2×2 shifted for structures and 3×3 shifted for energies, which are extrapolated from a Gaussian smearing of 0.2 eV. Each energy had a search for lower electronic states. rev-vdW-DF2's also tested for a magnet, and the other methods have spin only where it found one. In a bond or a structure the slab's atoms are marked (s) and the layer's (l), and z is from the slab's highest atom under the layer alone. Atoms count as bonded within 1.22 times the sum of their covalent radii plus 0.1 Å, and hollows of different stacking aren't told apart. Wavenumbers are with the slab held still, so by the reduced mass the stretch of a bond to one of its atoms is too low, by up to about half where that atom is much the lighter. The layer is held still too, so the stretch of a heavy atom's bond to one of its light atoms can be several times too low. The layer's copies are spectators, and whatever the equation names is added to them. Every structure has that same count, which stay whole on the slab but are arranged anew, and its energy is taken against the layer alone, as its own search arranged it, which needn't be the lowest way. What is added can squeeze the spectators into the rest of a small cell, which can cost more than on a wide face at this coverage. Only a metal atom that is added, bare or in a complex, may bond to spectators, and not if one of its ligands is their like. Any other bond to one counts as another species, and so as another step. Whether such a layer would form, or last at a process's temperature, isn't tested here. Each reactant and product is at its lowest found, in a cell of its own with the whole layer.", "the_layer_alone_in_rev-vdW-DF2": {"copies_by_their_bonds": {"C to 1 Ru (×6)": 3}}, "search": "The learned potential PET-MAD began 32 scans, tried tops in 112 further arrangements of the spectators, and refined the lowest. DFT tried 2 of its lowest paths, and a lower one may exist. Moves between sites, of the spectators too, are taken to be faster than the step.", "known_errors": ["Against 15 barriers of small molecules on Ru, Rh, Ir and NiAl, derived from measurements (three are those of functionals that match molecular beams, one of them RPBE), the mean absolute error was 0.41 eV (46% of the mean size) in rev-vdW-DF2, 0.50 (55%) in r²SCAN+rVV10, 0.35 (39%) in optB88-vdW and 0.16 (18%) in RPBE. On average rev-vdW-DF2 put the 7 from the gas 0.56 eV (77%) too low, the 5 splittings on the surface 0.29 eV (31%) too low and the 3 recombinations 0.28 eV (22%) too high. In rev-vdW-DF2, 29 differences between them of over 0.2 eV (0.87 on average) were 58% off, and 86% had the right sign. So rev-vdW-DF2 missed our pass mark (0.2 eV and 25%, with differences under 50% off and 85% right in sign). RPBE met it. Trends between faces are barely tested. No measured case had a halogen, a precursor or a large ligand, or was on Mo or a silicide.", "In all 26 whole reactions that were checked against tabulated enthalpies (of metal halides, carbonyls and RuO₄), all four methods put the way from the gaseous precursor to the film too far uphill, by a mean 1.6 to 1.9 eV a molecule (47% to 57% of the mean size). Their spread doesn't show this error, and how it's shared among the steps is unknown.", "That check is of clean faces. Among spectators only two values were checked, water's binding among O on Ru and CO's barrier to burning among O on Rh (with 0.44 of a layer, against the measured 0.5), and the mean absolute error was 0.18 eV (20% of the mean size) in rev-vdW-DF2, 0.33 (37%) in r²SCAN+rVV10, 0.18 (21%) in optB88-vdW and 0.27 (30%) in RPBE. These are too few for a pass.", "A lower arrangement may exist. A fragment that is no step's reactant has seldom had such a start.", "Of 161 random states and tops on covered faces, a search twice as long from another seed found one lower by over 0.1 eV for 29 (18%), by 1.12 eV at most, and only a higher one for 25. It found one for 1 of the 2 that had none.", "In 14 random cases with no spin in the narrower cells, VASP's r²SCAN+rVV10 gave the saddles' heights over their two ends within 0.008 eV of this program's on average (1.0% of their mean size), and 0.04 eV at worst."], "outcome": "The top is a saddle that was converged on DFT's forces, with a negative curvature along its mode. DFT relaxations from its two sides gave the structures before and after it. Those could stop at 0.05 eV/Å, so either may be a shelf and no true minimum. The saddle's mode hardly changes the reacting Ru–C distance, so it's mainly another motion, such as a turn, a slide or an approach to the slab.", "top_above_the_reactants_eV": {"covered": {"rev-vdW-DF2": 2.34, "r²SCAN+rVV10": 2.38, "optB88-vdW": 2.42, "RPBE": 2.98, "range": "0.64 eV, 25% of their mean size (0.08 eV without RPBE)"}, "clean": {"rev-vdW-DF2": 0.52, "r²SCAN+rVV10": 0.47, "optB88-vdW": 0.64, "RPBE": 1.25}}, "top_above_the_products_eV": {"covered": {"rev-vdW-DF2": 1.97, "r²SCAN+rVV10": 2.01, "optB88-vdW": 1.84, "RPBE": 1.55, "range": "0.46 eV, 25% of their mean size (0.17 eV without RPBE)"}, "clean": {"rev-vdW-DF2": 0.67, "r²SCAN+rVV10": 0.72, "optB88-vdW": 0.65, "RPBE": 0.7}}, "reaction_energy_eV": {"covered": {"rev-vdW-DF2": 0.37, "r²SCAN+rVV10": 0.37, "optB88-vdW": 0.58, "RPBE": 1.44, "range": "1.07 eV, 155% of their mean size (0.21 eV without RPBE)", "signs": "agree"}, "clean": {"rev-vdW-DF2": -0.15, "r²SCAN+rVV10": -0.24, "optB88-vdW": -0.01, "RPBE": 0.55}}, "rise_of_the_top_from_the_clean_face_eV": {"rev-vdW-DF2": 2.21, "r²SCAN+rVV10": 2.38, "optB88-vdW": 2.17, "RPBE": 2.65, "range": "0.48 eV, 20% of their mean size (0.21 eV without RPBE)", "signs": "agree"}, "rates": {"about": "By transition-state theory, at kT/h over the highest in free energy of the top and the two sides, with no tunnelling, diffusion or count of equivalent paths. Where two fragments meet, a constant is per site, and is to be multiplied by both coverages. The adsorbate's atoms vibrate harmonically on a rigid slab, with imaginary modes and those under 50 cm⁻¹ raised to that, which understates the entropy of what is loosely bound. They leave out the layer's own vibrations and the entropy of its arrangements.", "°C": [200, 300, 400], "forward": {"rev-vdW-DF2_zero_point_change_to_the_top_eV": -0.08, "rev-vdW-DF2_prefactor_over_the_top_at_300_°C_per_s": "6.3e+11", "log10_rate_constant_per_s": {"rev-vdW-DF2": [-12.3, -8.1, -5.1], "r²SCAN+rVV10": [-12.7, -8.4, -5.4], "optB88-vdW": [-13.1, -8.8, -5.7], "RPBE": [-19.2, -13.8, -10.0], "range": [6.9, 5.7, 4.9], "range_without_RPBE": [0.8, 0.7, 0.6]}}, "backward": {"rev-vdW-DF2_zero_point_change_to_the_top_eV": -0.01, "rev-vdW-DF2_prefactor_over_the_top_at_300_°C_per_s": "1.0e+13", "log10_rate_constant_per_s": {"rev-vdW-DF2": [-7.8, -4.2, -1.6], "r²SCAN+rVV10": [-8.3, -4.5, -1.9], "optB88-vdW": [-6.5, -3.1, -0.6], "RPBE": [-3.4, -0.5, 1.6], "range": [4.9, 4.0, 3.5], "range_without_RPBE": [1.8, 1.4, 1.3]}}}, "in_rev-vdW-DF2": {"apart": {"Ru(chd)*": "Ru to 3 Ru", "Ru*": "Ru to 3 Ru", "chd*": "C to 1 Ru (×4)"}, "along_the_path": {"before": {"eV_against_the_top_on_the_structures_mesh": -1.67, "parting_Ru1–C14_Å": 2.1, "bonded": "Ru to 4 Ru; C to 1 Ru (×2); C to 2 Ru; H to 1 Ru; Ru to a spectator's C; Ru to a spectator's H"}, "top": {"eV_against_the_top_on_the_structures_mesh": 0.0, "parting_Ru1–C14_Å": 3.49, "bonded": "Ru to 3 Ru; C to 1 Ru (×2); C to 2 Ru; H to 1 Ru; Ru to a spectator's C; Ru to a spectator's H"}, "after": {"eV_against_the_top_on_the_structures_mesh": -0.26, "parting_Ru1–C14_Å": 3.53, "bonded": "Ru to 3 Ru; C to 1 Ru (×3); C to 2 Ru; H to 1 Ru; Ru to a spectator's C; Ru to a spectator's H"}}, "at_the_top": {"bonds_to_the_slab_Å": {"Ru1–Ru(s)": [2.3, 2.43, 2.65], "C2–Ru(s)": [2.42], "C4–Ru(s)": [2.14], "C6–Ru(s)": [2.27, 2.32], "H7–Ru(s)": [1.94]}, "own_bonds_Å": {"C2–C4": 1.44, "C4–C6": 1.45, "C6–H7": 1.14, "C6–C8": 1.52, "C8–C11": 1.53, "C2–C14": 1.38, "C11–C14": 1.5}, "bader_charge_e": -0.29, "bader_charges_e": {"Ru1": 0.07, "C2": -0.08, "C4": -0.16, "C6": -0.2, "C8": 0.05, "C11": 0.04, "C14": -0.06}, "work_function_eV": {"the_layer_alone": 3.77, "with_it": 3.55}, "wavenumbers_cm-1": "163i 72 92 140 142 163 186 200 207 305 334 500 517 539 680 741 815 829 871 875 910 924 990 1014 1030 1112 1138 1170 1196 1225 1274 1317 1348 1377 1389 1420 1499 2510 2790 2842 2876 2907 2964 2972 3036", "to_the_nearest_spectators_Å": ["Ru1–C(l) 2.06", "Ru1–H(l) 2.00", "H5–H(l) 2.17", "Ru1–H(l) 2.82"], "structure_Å": "Ru1 0.00 0.00 1.69; C2 1.92 -2.59 2.56; H3 0.84 -2.38 2.63; C4 2.34 -3.88 2.05; H5 1.65 -4.75 2.11; C6 3.77 -4.05 1.90; H7 4.03 -5.16 1.81; C8 4.65 -3.37 2.94; H9 5.71 -3.49 2.69; H10 4.49 -3.89 3.91; C11 4.30 -1.89 3.12; H12 4.57 -1.55 4.14; H13 4.90 -1.27 2.42; C14 2.84 -1.62 2.89; H15 2.47 -0.62 3.13; Ru(s) 0.15 2.03 -0.01; Ru(s) 1.58 -0.39 -0.11; Ru(s) -1.36 -0.40 -0.12; Ru(s) 2.75 -2.73 0.29; Ru(s) 4.17 -4.98 -0.12; C(l) -0.58 1.88 2.30; H(l) -0.52 1.16 3.23; H(l) 0.01 -6.11 2.53; H(l) -2.69 -0.02 2.53"}}, "notes": ["Some of the clean face's values are from a cell of another width."], "run_times": ["a search for a fragment's layers with the learned potential PET-MAD (160 atoms): 1,648 s on 16 vCPUs (AMD EPYC).", "anneals by molecular dynamics, and relaxations with a learned potential, and not DFT (136 atoms): 129 s on one shared H100.", "relaxations with a learned potential, and not DFT (136 atoms): 2 s on one shared H100.", "rev-vdW-DF2 relaxation of a slab in our DFT code, 4 runs (136 atoms): 193 to 476 s each on 16 vCPUs (AMD EPYC).", "rev-vdW-DF2 single point on a slab in our DFT code, with a search for lower electronic states, 3 runs (136 to 151 atoms): 86 to 833 s each on 16 vCPUs (AMD EPYC).", "a search for a fragment's poses with the learned potential PET-MAD (115 atoms): 663 s on 16 vCPUs (AMD EPYC).", "a search for a step's saddles with the learned potential PET-MAD, 2 runs (115 to 151 atoms): 2,294 to 4,146 s each on 16 vCPUs (Intel Xeon).", "a search for a fragment's poses among spectators with the learned potential PET-MAD (151 atoms): 989 s on 16 vCPUs (AMD EPYC).", "rev-vdW-DF2 search for a saddle and its ends in our DFT code, with the learned potential PET-MAD choosing the steps (151 atoms): 2,523 s on 16 vCPUs (AMD EPYC).", "r²SCAN+rVV10 single point on a slab in our DFT code, with a search for lower electronic states, 2 runs (136 to 151 atoms): 325 to 858 s each on 16 vCPUs (AMD EPYC, Intel Xeon).", "optB88-vdW single point on a slab in our DFT code, with a search for lower electronic states, 2 runs (136 to 151 atoms): 108 to 225 s each on 16 vCPUs (AMD EPYC, Intel Xeon).", "RPBE single point on a slab in our DFT code, with a search for lower electronic states, 2 runs (136 to 151 atoms): 86 to 149 s each on 16 vCPUs (AMD EPYC, Intel Xeon).", "rev-vdW-DF2 force constants of an adsorbate by finite differences in our DFT code, 3 runs (151 atoms): 2,126 to 2,946 s each on 16 vCPUs (Intel Xeon)."]}